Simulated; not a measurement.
{"formula": "CaAgRhF6", "space_group": "P4_2nm", "property": "lattice thermal conductivity", "of": {"temperature_K": 300}, "method": {"name": "harmonic phonons by finite displacements in r²SCAN", "program": "Our DFT code for the forces and phonopy 4.13 for the interpolation, with our own scripts for the force constants and sums", "known_error": "In our tests of r²SCAN, 11 of 136 crystals with a measured structure had an imaginary mode, and in 7 crystals whose lowest mode was at 20i to 73i cm⁻¹, VASP's lay within 9 cm⁻¹ of it."}, "notes": ["The remaining notes are on the crystal's structure and ground state.", "r²SCAN puts Cu's and Ag's filled d levels too high, so such a compound's gap is typically 1 to 2 eV too narrow, and can close."], "caution": "Some of these results are doubtful; see the notes after them.", "structure": {"cell": {"a": 5.111, "c": 10.268}, "sites": [["Ag", "2a", 0, 0, 0], ["Ca", "2a", 0, 0, 0.3274], ["Rh", "2a", 0, 0, 0.664], ["F", "4c", 0.1767, 0.1767, 0.5151], ["F", "4c", 0.1895, 0.1895, 0.805], ["F", "4c", 0.2251, 0.2251, 0.1721]], "relaxed_in": "r²SCAN", "starting_structure": "a calculated one from the Alexandria database"}, "values": {"conductivity_W_per_m_K": null}, "ground_state": {"method": "r²SCAN", "program": "our DFT code", "energy_above_hull_meV_per_atom": 38, "magnetic_order": "none"}, "notes_on_the_results": {"notes": ["No conductivity was calculated, since the Boltzmann equation needs every phonon to be real.", "There are imaginary modes at 2 of the 6 wavevectors that were calculated. The lowest calculated mode is 26i cm⁻¹ at M. It has 55% of its kinetic energy on Ag and 34% on F, and moves the atoms mostly perpendicular to c. Ag moves furthest. So the crystal would distort at 0 K, unless zero-point motion prevents it. Heat can make such a structure stable, which harmonic phonons can't show."]}, "run_times": {"this_property": ["Our DFT code, r²SCAN single point (18 atoms, 128 k-points): 39 s on 4 vCPUs (AMD EPYC).", "Our DFT code, r²SCAN single point, 74 runs: from 19 s (18 atoms, 128 k-points) to 55 s (36 atoms, 64 k-points) on 16 vCPUs, summing to 40 min.", "Our DFT code, r²SCAN DFPT permittivity and Born charges with their ground state (18 atoms, 64 k-points, further k-points of its own for the field's response): 20 s on 16 vCPUs (AMD EPYC).", "phonopy, phonon spectrum and thermal properties from given force constants (18 atoms): 4 s on 4 vCPUs (AMD EPYC).", "phonopy, phonon density of states from given force constants (18 atoms): 3 s on 4 vCPUs (AMD EPYC).", "Together these used 11 vCPU-hours."]}}